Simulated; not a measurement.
{"formula": "Co3RuSb8", "space_group": "P2/m", "property": "optical response and colour of a metal", "method": {"name": "r²SCAN", "program": "dft", "known_error": "In our tests on 21 metals, its reflectance near 633 nm missed the measured one by 4 percentage points in the median, but by 19 to 28 in copper, TiN and AuAl₂, and in an earlier test by 38 in VN."}, "notes": ["The spectrum is that of independent particles, without local fields or spin–orbit coupling. The free electrons' damping isn't calculated, but taken as 0.1 eV. The transitions between bands are smeared by 0.1 eV, and their lifetimes, which would smooth peaks and dips, are left out.", "A reflectance is a flat surface's at normal incidence, and the colour is that of its mirror reflection in daylight. They and ε are means over polarisations. The film is free-standing and has that mean ε, and the sunlight is AM1.5G. The sphere is far smaller than the wavelength, and a value for a range is a mean over photon energy.", "The lowest plasmon is taken as the first energy at which ε₁ rises through zero with an ε₂ under 2, or under 5 if that zero is sharp. The strongest peak of energy loss can lie far higher. Over 8 eV ε₁ often grazes zero, so the plasmon can be many eV wide, and another zero could have counted. Its energy hasn't been tested against measurement.", "The remaining notes are on the crystal's structure and ground state.", "r²SCAN puts the magnetic metals Cr, Fe and Co too low in energy beside many of their compounds, so one that has been made can seem unstable, most of all where that element is among its competing phases."], "structure": {"cell": {"a": 5.701, "b": 3.324, "c": 12.951, "beta": 90.1}, "sites": [["Co", "1a", 0, 0, 0], ["Co", "2n", 0.4975, 0.5, 0.7542], ["Ru", "1c", 0, 0, 0.5], ["Sb", "2m", 0.199, 0, 0.1771], ["Sb", "2m", 0.1991, 0, 0.6847], ["Sb", "2n", 0.3011, 0.5, 0.9307], ["Sb", "2n", 0.3178, 0.5, 0.4242]], "relaxed_in": "r²SCAN", "starting_structure": "a calculated one, made by putting other elements into a structure from the Materials Project or the Crystallography Open Database and relaxing it with the learned potential PET-OMat"}, "values": {"unscreened_plasma_energy_of_free_electrons_eV": 2.37, "least_unscreened_plasma_energy_over_polarisations_eV": 1.15, "polarisation_of_plasmon_and_onset": "in the direction in which the crystal conducts best", "lowest_plasmon_eV": 17.88, "interband_onset_eV": null, "reflectance_percent": {"450 nm": 55, "550 nm": 54, "633 nm": 50, "650 nm": 50}, "permittivity_at_633_nm": {"ε1": 26, "ε2": 18}, "interband_ε2": {"0.5 eV": 5.7, "0.75 eV": 9.1, "1 eV": 9.5, "1.25 eV": 10, "1.5 eV": 11, "2 eV": 19, "3 eV": 29, "5 eV": 11}, "colour_CIELAB": {"L*": 78, "a*": -2, "b*": -2, "C*": 3}, "sunlight_absorbed_by_an_opaque_piece_percent": 51, "daylight_through_a_10_nm_film_percent": 15, "width_of_hyperbolic_range_eV": 0.23, "absorption_of_a_small_sphere_in_water_um2_per_um3": {"400 to 700 nm": 5.8, "700 to 1350 nm": 2.1}, "mean_interband_ε2_from_800_to_2500_nm": 9.4}, "ground_state": {"method": "r²SCAN", "program": "dft", "energy_above_hull_meV_per_atom": 43, "magnetic_order": "none"}, "notes_on_the_results": {"notes": ["The free electrons' plasma energy is 2.37 eV (3.6 along b, 1.6 at 26° from a and 1.1 at 26° from c). The plasmon is given for light polarised in the direction in which the crystal conducts best. That polarisation's ε₁ first rises through zero at 0.77 eV, but with an ε₂ of 11 that is too damped to count as a plasmon. The lowest zero that is sharp, or has little loss, is the plasmon at 17.88 eV.", "Up to 8 eV, the mean ε₂ of the transitions between bands has a local peak of 30 at 3.2 eV. For light polarised in the direction in which the crystal conducts best, the ε₂ of the transitions between bands is already over 1 at 0.3 eV, the lowest energy that is looked at, so no onset is given. A clear window, in which it stays under 1 just above the plasmon, is looked for only where the plasmon lies under 5 eV.", "At 633 nm, depending on the polarisation, the reflectance runs from 46 to 52%, a contrast of 6 points.", "Between 0.5 and 5 eV, a small sphere of it in water absorbs with its most prominent peak at 0.82 eV, where its cross-section for each volume is 3.1 μm² per μm³ and ε is 1.4 + 9.3i for the polarisation that absorbs most. By 5 eV that cross-section has risen further, to 45. The sphere's plasmon needs ε₁ near −3.5 and a small ε₂.", "From 0.37 eV to 0.60 eV the crystal is hyperbolic: ε₁ is negative for one polarisation and positive for another, and in both larger in size than ε₂. The loss matters least at 0.43 eV, where ε is −43 + 20i along b and 18 + 8.4i at 33° from c. Its lower end is set by the positive ε₁, and just beyond it ε is 12 + 14i at 42° from c. Its upper end is set by the negative ε₁, and just beyond it ε is −10 + 11i along b."]}, "run_times": {"this_property": ["r²SCAN single point with independent-particle optics (12 atoms, 240 k-points, 186 bands, k·p interpolation between the k-points): 83 s on 16 vCPUs (AMD EPYC)."]}}